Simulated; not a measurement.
{"formula": "ZrGe2O6", "space_group": "C2/c", "property": "band gap under pressure", "method": {"name": "r²SCAN, from cells of slightly less and more volume with the shape and atoms relaxed, at 0 K", "program": "dft", "known_error": "In our tests of r²SCAN on nine mostly stiff crystals without moments, the gap's dE/d ln V was on average 1.0 eV from the measured one and its dE/dP 7 meV per GPa, though a soft crystal's error per GPa can be many times that."}, "notes": ["The remaining notes are on the crystal's structure and ground state.", "The gap in r²SCAN is typically 20 to 30% too narrow, by our tests."], "values": {"gap_slope_with_pressure_meV_per_GPa": 37.3, "gap_slope_with_log_volume_eV": -3.18, "least_direct_gap_slope_with_log_volume_eV": -4.15, "hydrostatic_bulk_modulus_GPa": 85.1}, "structure": {"cell": {"a": 10.239, "b": 9.358, "c": 5.659, "beta": 109.38}, "sites": [["Zr", "4e", 0, 0.1094, 0.25], ["Ge", "8f", 0.2014, 0.4182, 0.2507], ["O", "8f", 0.1159, 0.0618, 0.6303], ["O", "8f", 0.1339, 0.492, 0.9538], ["O", "8f", 0.1455, 0.2426, 0.23]], "relaxed_in": "r²SCAN", "starting_structure": "a calculated one from the Alexandria database"}, "ground_state": {"method": "r²SCAN", "program": "dft", "energy_above_hull_meV_per_atom": 69, "band_gap_eV": 4.84, "magnetic_order": "none"}, "notes_on_the_results": {"notes": ["With 2% less and more volume (steps of 0.02 in ln V), and the shape and atoms relaxed, the pressure changes by +1.73 and −1.68 GPa, which is a bulk modulus of 85.1 GPa. Each 1% of volume changes a by 0.38%, b by 0.26% and c by 0.35%, and the angles too.", "The r²SCAN gap changes by +60 meV when squeezed and by −67 meV when stretched, so dE/d ln V is −3.18 eV and dE/dP is 37.3 meV per GPa.", "The least direct gap changes by +83 meV when squeezed and by −83 meV when stretched, so its dE/d ln V is −4.15 eV and its dE/dP is 48.8 meV per GPa."]}, "run_times": {"this_property": ["r²SCAN relaxation in a fixed cell, 9 runs (18 atoms, 144 k-points): from 11 s (3 steps) to 28 s (5 steps) on 16 vCPUs (AMD EPYC), summing to 2.9 min.", "r²SCAN single point with band energies, 3 runs (18 atoms, 36 k-points, bands at 60 k-points): 8 to 9 s each on 16 vCPUs (AMD EPYC), summing to 26 s.", "Together these used 53 vCPU-minutes."]}}